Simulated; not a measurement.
{"formula": "Al3(PO4)2F3·7H2O", "space_group": "P-1", "property": "relaxed structure and formation energy", "method": {"name": "r²SCAN+rVV10", "program": "dft", "known_error": "On layered crystals in our tests, it missed measured formation enthalpies by 0.08 eV per atom and volumes by 1.9% on average. Its competing phases and elements may have used any of our builds. Put on one zero, their energies agreed within 0.13 meV per atom in nine of ten, but about one magnetic run in fifty ended in another state."}, "notes": ["The hull is built from a list of measured and predicted phases of these elements, in the same method. Most of those were relaxed by a learned potential and then loosely by DFT, which in a few left the potential's cell as it was.", "The formation energy leaves out zero-point energy, which matters with so much hydrogen.", "A label such as Al1 counts that element's sites, in the structure's order.", "Our list of phases has no other structure of this formula, so none was compared.", "The gap in r²SCAN+rVV10 is typically 20 to 30% too narrow, by our tests."], "structure": {"cell": {"a": 6.973, "b": 9.216, "c": 10.093, "alpha": 95.82, "beta": 98, "gamma": 100.45}, "sites": [["Al", "2i", 0.1204, 0.1856, 0.3503], ["Al", "2i", 0.206, 0.7266, 0.125], ["Al", "2i", 0.3217, 0.0545, 0.7948], ["H", "2i", 0.1215, 0.4095, 0.0206], ["H", "2i", 0.1388, 0.2515, 0.9513], ["H", "2i", 0.1597, 0.4602, 0.41], ["H", "2i", 0.1449, 0.4356, 0.2523], ["H", "2i", 0.1874, 0.6581, 0.5474], ["H", "2i", 0.2988, 0.6043, 0.8995], ["H", "2i", 0.2957, 0.3812, 0.7832], ["H", "2i", 0.2952, 0.5527, 0.6352], ["H", "2i", 0.3105, 0.9952, 0.5354], ["H", "2i", 0.3238, 0.779, 0.907], ["H", "2i", 0.3679, 0.2534, 0.57], ["H", "2i", 0.4744, 0.9185, 0.6112], ["H", "2i", 0.5019, 0.3222, 0.4652], ["H", "2i", 0.4907, 0.5253, 0.19], ["P", "2i", 0.0349, 0.8358, 0.3722], ["P", "2i", 0.3042, 0.0713, 0.1021], ["O", "2i", 0.0159, 0.7763, 0.5076], ["O", "2i", 0.0695, 0.3367, 0.9402], ["O", "2i", 0.1015, 0.3884, 0.3286], ["O", "2i", 0.1484, 0.999, 0.3997], ["O", "2i", 0.151, 0.7391, 0.2984], ["O", "2i", 0.1843, 0.9161, 0.1001], ["O", "2i", 0.1747, 0.1735, 0.705], ["O", "2i", 0.2533, 0.1842, 0.2066], ["O", "2i", 0.2574, 0.6913, 0.9436], ["O", "2i", 0.2664, 0.1241, 0.9622], ["O", "2i", 0.2816, 0.5904, 0.5473], ["O", "2i", 0.3731, 0.2581, 0.4749], ["O", "2i", 0.3712, 0.4817, 0.7858], ["O", "2i", 0.4002, 0.9969, 0.6213], ["O", "2i", 0.4723, 0.9277, 0.8635], ["F", "2i", 0.1126, 0.8962, 0.7599], ["F", "2i", 0.2367, 0.5362, 0.1387], ["F", "2i", 0.4714, 0.7858, 0.1863]], "relaxed_in": "r²SCAN+rVV10", "before_relaxation": {"source": "a measured one, of the deuterated compound, from the Crystallography Open Database", "space_group": "P-1", "cell": {"a": 7.108, "b": 9.318, "c": 10.092, "alpha": 95.97, "beta": 97.61, "gamma": 100.56}, "sites": [["Al", "2i", 0.1135, 0.1813, 0.3497], ["Al", "2i", 0.2215, 0.7307, 0.1272], ["Al", "2i", 0.3223, 0.0502, 0.7893], ["H", "2i", 0.1119, 0.4055, 0.0172], ["H", "2i", 0.1379, 0.2571, 0.9634], ["H", "2i", 0.1507, 0.4645, 0.4048], ["H", "2i", 0.1618, 0.4377, 0.2537], ["H", "2i", 0.1877, 0.6623, 0.5539], ["H", "2i", 0.2953, 0.5981, 0.9064], ["H", "2i", 0.2989, 0.3756, 0.7802], ["H", "2i", 0.3006, 0.552, 0.6402], ["H", "2i", 0.3102, 0.9883, 0.5292], ["H", "2i", 0.34, 0.7684, 0.9029], ["H", "2i", 0.3614, 0.2492, 0.5642], ["H", "2i", 0.472, 0.914, 0.6106], ["H", "2i", 0.4779, 0.3154, 0.4584], ["H", "2i", 0.497, 0.534, 0.1921], ["P", "2i", 0.0218, 0.8367, 0.3649], ["P", "2i", 0.3055, 0.072, 0.1002], ["O", "2i", 0.0082, 0.7797, 0.5002], ["O", "2i", 0.0497, 0.3263, 0.942], ["O", "2i", 0.1131, 0.3808, 0.3268], ["O", "2i", 0.1371, 0.9948, 0.4008], ["O", "2i", 0.142, 0.7416, 0.2981], ["O", "2i", 0.1812, 0.9183, 0.096], ["O", "2i", 0.1831, 0.1807, 0.7108], ["O", "2i", 0.25, 0.1801, 0.2022], ["O", "2i", 0.2662, 0.6911, 0.9469], ["O", "2i", 0.2762, 0.1264, 0.9635], ["O", "2i", 0.2889, 0.5992, 0.5566], ["O", "2i", 0.3612, 0.2425, 0.4649], ["O", "2i", 0.3662, 0.4829, 0.7935], ["O", "2i", 0.3941, 0.9926, 0.6195], ["O", "2i", 0.4811, 0.9316, 0.8627], ["F", "2i", 0.1124, 0.8996, 0.7615], ["F", "2i", 0.2395, 0.5434, 0.1331], ["F", "2i", 0.4764, 0.7966, 0.1986]]}}, "values": {"formation_energy_eV_per_atom": -1.99, "energy_above_hull_meV_per_atom": 1, "cohesive_energy_eV_per_atom": 4.6, "band_gap_eV": 5.93, "gap_is_direct": false, "least_direct_gap_eV": 6.01, "density_g_per_cm3": 2.41, "volume_Å3_per_atom": 8.46, "magnetic_order": "none", "dimensions_of_bonding": 2, "is_polar": false, "nearest_neighbours_Å": {"H–O": 0.97, "P–O": 1.52, "H–F": 1.59, "Al–F": 1.82, "Al–O": 1.82}, "neighbours": {"Al1": "1 F at 1.82 Å and 5 O at 1.83 to 1.98 Å [AlFO₅ octahedron, angles 82 to 99°]", "Al2 and Al3": "4 O at 1.82 to 1.96 Å and 2 F at 1.82 to 1.84 Å [AlO₄F₂ octahedron, angles 85 to 96°]", "H1 and H4": "1 O at 0.98 Å, facing 1 F at 1.59 to 1.67 Å (O–H···F 170 to 172°)", "H2, H3, H6, H9, H10 and H13": "1 O at 0.99 to 1.00 Å, facing 1 O at 1.60 to 1.75 Å (O–H···O 164 to 175°)", "H5, H7 and H8": "1 O at 0.97 to 0.98 Å, facing 1 O at 1.77 to 1.98 Å (O–H···O 157 to 168°)", "H11": "1 O at 0.97 Å, facing 1 O at 2.14 Å (O–H···O 142°)", "H12": "1 O at 0.97 Å, facing 1 O at 2.27 Å (O–H···O 164°)", "H14": "1 O at 0.98 Å, facing 1 F at 1.80 Å (O–H···F 178°)", "P1 and P2": "4 O at 1.52 to 1.55 Å", "O1, O4, O5, O6, O7, O8, O10 and O15": "1 P at 1.52 to 1.55 Å and 1 Al at 1.82 to 1.87 Å (P–O–Al 132 to 143°)", "O2, O3, O9, O12 and O14": "2 H at 0.97 to 1.00 Å (106 to 109° apart) and 1 Al at 1.90 to 1.98 Å", "O11 and O13": "2 H at 0.97 to 0.98 Å (105 to 108° apart)", "F1 and F3": "2 Al at 1.82 to 1.84 Å (143 to 145° apart)", "F2": "1 H at 1.59 Å (bonded to another atom) and 1 Al at 1.82 Å"}, "shortest_distances_of_other_pairs_Å": {"Al–Al": 3.48}, "lowest_mixture_of_other_formulas": [{"formula": "AlPO4·2H2O", "space_group": "Pbca", "share_of_atoms": 0.649, "formation_energy_eV_per_atom": -2.01}, {"formula": "AlF3·3H2O", "space_group": "Pc", "share_of_atoms": 0.351, "formation_energy_eV_per_atom": -1.955, "structure_is_from": "our own calculations"}], "energy_above_that_mixture_meV_per_atom": 1}, "measured": ["Measured at an unlisted temperature: a = 7.108 Å, b = 9.318 Å, c = 10.092 Å, α = 95.97°, β = 97.61° and γ = 100.56° (Wallwork et al., The Canadian Mineralogist, 2004; COD 9004838). That crystal had deuterium in place of hydrogen. The relaxed volume is 3.0% smaller. In the measured cell, the relaxed fractional coordinates put every atom within 0.18 Å of its measured place.", "Measured: volume 8.72 Å³/atom (diffraction)."], "notes_on_the_results": {"notes": ["DFT reaches this structure both by itself and after a learned potential has taken the relaxation's first steps. No distortion of lower symmetry was looked for, except any that an order of spins or orbitals brings, so the crystal may be unstable against one.", "Through its 5 O and 1 F, Al1 shares corners with 1 Al (Al–F–Al 145°) and 3 P. Through its 4 O and 2 F, Al2 shares corners with 1 Al (Al–F–Al 143°) and 2 P. Through its 4 O and 2 F, Al3 shares corners with 2 Al (Al–F–Al 143 to 145°) and 3 P. Through its 4 O, each P shares corners with 4 Al.", "The strongest bonds, judged by their lengths, form layers and separate H₂O groups, and the shortest contact between those is H–F at 1.59 Å. That joins two of one kind of part, and not parts of different kinds. Between atoms other than H it is O–F at 2.56 Å.", "The formation energy is relative to fcc Al, H₂ molecules, black P (measured enthalpies usually start from red P or else from white P, which lies higher), O₂ molecules and F₂ molecules.", "The relaxed crystal is itself among the listed phases, one from the Materials Project, and the Materials Project or the COD lists a sample in its space group.", "No moments survive from a start with parallel spins.", "The band gap is indirect, from a point near k = (−0.33, 0.46, 0.25) to Γ. The least direct gap lies at Γ. Here k is in the reciprocal axes of the conventional cell."]}, "run_times": {"relaxation_and_ground_state": ["The learned potential PET-MAD, first guess at the structure, which DFT may not use (74 atoms): 23 s on 4 vCPUs (Intel Xeon).", "r²SCAN+rVV10 single point, 2 runs (74 atoms, spin-polarised): 18 s (18 k-points) and 19 s (16 k-points) on 16 vCPUs (AMD EPYC).", "r²SCAN+rVV10 relaxation, 3 runs (74 atoms): from 19 s (12 k-points, 7 steps) to 35 s (16 k-points, 8 steps) on 16 vCPUs (AMD EPYC), summing to 87 s.", "r²SCAN+rVV10 single point with band energies, 2 runs (74 atoms, 16 k-points): 21 s (bands at 30 k-points) and 30 s (bands at 73 k-points) on 16 vCPUs (AMD EPYC).", "Together these used 48 vCPU-minutes."]}}